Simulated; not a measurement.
{"formula": "LaFe2B6", "space_group": "Immm", "property": "altermagnetism and spin splitting", "method": {"name": "r²SCAN", "program": "dft", "known_error": "Its classing of a given order agreed with a second analysis for all 137 antiferromagnets in our tests, so it is as sure as the calculated order and structure."}, "notes": ["The remaining notes are on the crystal's structure and ground state.", "r²SCAN puts the magnetic metals Cr, Fe and Co too low in energy beside many of their compounds, so one that has been made can seem unstable, most of all where that element is among its competing phases.", "r²SCAN can give a metal moments that are too large, or that the real one lacks, and can choose the wrong order."], "caution": "The crystal's structure or ground state is in some doubt; see the notes after the results.", "structure": {"cell": {"a": 3.129, "b": 6.533, "c": 8.307}, "sites": [["La", "2a", 0, 0, 0], ["Fe", "4j", 0.5, 0, 0.3424], ["B", "4h", 0, 0.1384, 0.5], ["B", "8l", 0, 0.2335, 0.3037]], "relaxed_in": "r²SCAN", "starting_structure": "a calculated one from the Alexandria database"}, "values": {"is_altermagnet": false, "largest_spin_moment_within_a_sphere_μB": 1.79}, "ground_state": {"method": "r²SCAN", "program": "dft", "energy_above_hull_meV_per_atom": 97, "magnetic_order": "antiferromagnetic"}, "notes_on_the_results": {"notes": ["In the calculated order, spins are parallel out to 3.13 Å, and opposed in half of the Fe–Fe pairs at 3.93 Å and in none at 4.08 Å. The real crystal's pattern can be another.", "It isn't an altermagnet, since a translation takes one spin's atoms to the other's, which makes the two spins' bands the same at every k-point. None of the orders that were searched is one.", "The remaining notes are on the crystal's structure and ground state.", "In its magnetic order, a distortion shifts atoms by up to 0.02 Å, which is averaged out in the structure that is given."]}}